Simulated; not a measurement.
{"formula": "YRuIrGa2", "space_group": "I-4m2", "property": "Mössbauer parameters", "of": {"nucleus": "99Ru"}, "method": {"name": "r²SCAN", "program": "dft", "known_error": "In our tests its isomer shifts missed 11 measured ones by 0.06 mm/s on average, of a range of 1.9."}, "notes": ["The parameters are for atoms at rest. Velocities are for the γ ray of 89.4 keV. The coupling is eQVzz, for the excited level's tabulated quadrupole moment Q of +231 mb (Stone, IAEA, INDC(NDS)-0833, 2021).", "The isomer shift is against Ru metal, from the density at the nucleus by a straight line that is fitted to the measured shifts of 11 sites. Four of those are complex ions, which we calculated in salts of our own choice. We haven't compared this nucleus's calculated couplings with measured ones.", "Spin–orbit coupling is left out, which can move the gradients at and beside Ir. In our tests it moved some heavy elements' by next to nothing, and Bi's in Bi₂Se₃ by over half."], "values": {"sites": {"Ru": {"isomer_shift_mm_per_s": -0.45, "quadrupole_coupling_mm_per_s": 0.6, "Vzz_1e21_V_per_m2": 7.71, "asymmetry": 0, "Vzz_axis": "along c"}}}, "structure": {"cell": {"a": 4.332, "c": 9.5}, "sites": [["Y", "2a", 0, 0, 0], ["Ru", "2c", 0, 0.5, 0.25], ["Ir", "2d", 0, 0.5, 0.75], ["Ga", "4e", 0, 0, 0.3683]], "relaxed_in": "r²SCAN", "starting_structure": "a calculated one from the Alexandria database"}, "ground_state": {"method": "r²SCAN", "program": "dft", "energy_above_hull_meV_per_atom": 59, "magnetic_order": "none"}, "notes_on_the_results": {"notes": ["By Löwdin's projections, Ru's d orbitals hold 7.55 electrons, and dxy + dx²−y² − (dxz + dyz)/2 − dz² is −0.19, with z along the axis of Vzz. These counts move charge from anions to cations, so they compare only between sites with like neighbours, and to about 0.03 electron. A positive imbalance makes Vzz more positive, but uneven p orbitals, which aren't counted, often outweigh it."]}, "run_times": {"this_property": ["r²SCAN single point with electric field gradients, 2 runs (5 atoms): 36 s (2,025 k-points) and 74 s (4,500 k-points) on 4 vCPUs (Intel Xeon).", "r²SCAN single point (5 atoms, 972 k-points): 34 s on 4 vCPUs (Intel Xeon).", "Together these used 9.6 vCPU-minutes."]}}